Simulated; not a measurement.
{"formula": "Ca2CoRuO6", "space_group": "P-1", "property": "Mössbauer parameters", "of": {"nucleus": "99Ru"}, "method": {"name": "r²SCAN", "program": "dft", "known_error": "In our tests its isomer shifts missed 11 measured ones by 0.06 mm/s on average, of a range of 1.9."}, "notes": ["The parameters are for atoms at rest. Velocities are for the γ ray of 89.4 keV. They are calculated without the U, on the structure and in the magnetic order that r²SCAN+U gave. The coupling is eQVzz, for the excited level's tabulated quadrupole moment Q of +231 mb (Stone, IAEA, INDC(NDS)-0833, 2021).", "The hyperfine field rests on the calculated magnetic order, leaves out its orbital and dipolar parts, which can be as large, and isn't given as a value. In our tests on two oxides, with parallel spins, it was 0.9 and 2.9 times the measured one.", "The isomer shift is against Ru metal, from the density at the nucleus by a straight line that is fitted to the measured shifts of 11 sites. Four of those are complex ions, which we calculated in salts of our own choice. We haven't compared this nucleus's calculated couplings with measured ones.", "The gradients are those of the magnetic state, whose order, uneven filling of the orbitals or slight distortion can give a site a gradient or an asymmetry that the structure's symmetry forbids.", "The gradient at Ru depends on how its open d shell is filled, which spin–orbit coupling, left out here, can change. In our tests on four salts of Fe with nearly degenerate d orbitals, the splittings were mostly 1.6 to 3 times too large.", "The remaining notes are on the crystal's structure and ground state.", "A non-collinear magnetic order, of which none was calculated, may be lower.", "r²SCAN+U can choose the wrong magnetic order, or give one to a crystal that really has none."], "caution": "The crystal's structure or ground state is in some doubt; see the notes after the results.", "values": {"sites": {"Ru": {"isomer_shift_mm_per_s": 0.07, "quadrupole_coupling_mm_per_s": 0.4, "Vzz_1e21_V_per_m2": 5.13, "asymmetry": 0.43, "Vzz_axis": "towards a neighbouring O", "contact_hyperfine_field_T": null}}}, "structure": {"cell": {"a": 5.36, "b": 5.391, "c": 5.386, "alpha": 119.05, "beta": 91.42, "gamma": 118.61}, "sites": [["Ca", "2i", 0.2639, 0.5177, 0.7645], ["Co", "1a", 0, 0, 0], ["Ru", "1f", 0.5, 0, 0.5], ["O", "2i", 0.1634, 0.9058, 0.6504], ["O", "2i", 0.3061, 0.512, 0.2047], ["O", "2i", 0.2996, 0.0031, 0.1968]], "relaxed_in": "r²SCAN+U (U = 2.3 eV on Co)", "starting_structure": "a calculated one from the Alexandria database"}, "ground_state": {"method": "r²SCAN+U", "program": "dft", "energy_above_hull_meV_per_atom": 35, "magnetic_order": "antiferromagnetic", "kind_of_order_is_decided_in_this_method": false}, "notes_on_the_results": {"notes": ["At Ru the calculation gives a contact hyperfine field of size 51.0 T.", "By Löwdin's projections, Ru's d orbitals hold 5.99 electrons, and dxy + dx²−y² − (dxz + dyz)/2 − dz² is +0.06, with z along the axis of Vzz. These counts move charge from anions to cations, so they compare only between sites with like neighbours, and to about 0.03 electron. A positive imbalance makes Vzz more positive, but uneven p orbitals, which aren't counted, often outweigh it.", "The remaining notes are on the crystal's structure and ground state.", "Another structure of this formula, one built by analogy with a form of Ca₂FeRuO₆, in space group P2_1/c, lies below the crystal.", "In its magnetic order, a distortion shifts atoms by up to 0.05 Å, which is averaged out in the structure that is given.", "The electrons with a U may settle in several states, and this is the lowest that a search found in this cell.", "The crystal has moments on Ru, which has no U, and in our tests on such compounds the gap in r²SCAN+U was typically a third of HSE06's.", "The ground state leaves out spin–orbit coupling, which is strong on Ru, and can change or remove the moments, and with them the order and any gap.", "In r²SCAN+U, a start with all its Co switched from high to low spin relaxes to about 67 meV per switched Co above the ground state, and to 51 in the best order found for the remaining spins. Any remaining spins were started parallel, so a start's first figure includes whatever that costs against their best order.", "In r²SCAN+U, a second search of the magnetic orders, which began from 0.1 μB on at least one Co, ends 5.1 meV per atom above the ground state. The balance between spin states depends strongly on the U, so the real crystal may be in another.", "A state with lower spins lies too close for these few starts to rule it out, so the kind of order isn't decided.", "Its competing phases had fewer starts in their searches, so one with Co may have a lower state too, which would raise the energy above the hull."]}, "run_times": {"this_property": ["r²SCAN single point (40 atoms, 24 k-points, spin-polarised): 6.0 min on 4 vCPUs (Intel Xeon).", "r²SCAN single point, 2 runs (40 atoms, 96 k-points, spin-polarised): 2.3 to 2.5 min each on 16 vCPUs (Intel Xeon).", "r²SCAN single point with electric field gradients (40 atoms, 96 k-points, spin-polarised): 6.2 min on 16 vCPUs (Intel Xeon).", "Together these used 3.3 vCPU-hours."]}}